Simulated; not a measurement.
{"formula": "Ni5Cu", "space_group": "P-6m2", "property": "altermagnetism and spin splitting", "method": {"name": "r²SCAN", "program": "dft", "known_error": "Its classing of a given order agreed with a second analysis for all 137 antiferromagnets in our tests, so it is as sure as the calculated order and structure."}, "notes": ["The remaining notes are on the crystal's structure and ground state.", "r²SCAN can give a metal moments that are too large, or that the real one lacks, and can choose the wrong order."], "caution": "The crystal's structure or ground state is in some doubt; see the notes after the results.", "values": {"is_altermagnet": false, "largest_spin_moment_within_a_sphere_μB": 0.81}, "structure": {"cell": {"a": 2.464, "c": 12.216}, "sites": [["Ni", "1a", 0, 0, 0], ["Ni", "2g", 0, 0, 0.3291], ["Ni", "2h", "1/3", "2/3", 0.1658], ["Cu", "1d", "1/3", "2/3", 0.5]], "relaxed_in": "r²SCAN", "starting_structure": "a calculated one from the Alexandria database"}, "ground_state": {"method": "r²SCAN", "program": "dft", "energy_above_hull_meV_per_atom": 49, "magnetic_order": "antiferromagnetic", "kind_of_order_is_decided_in_this_method": false}, "notes_on_the_results": {"notes": ["In the calculated order, spins are parallel out to 4.05 Å, and opposed in all of the Ni2–Ni2 pairs at 4.17 Å and in none of the Ni2–Ni3 pairs at 4.26 Å. An element's sites are numbered as they come in the structure. The real crystal's pattern can be another.", "It isn't an altermagnet, since a translation takes one spin's atoms to the other's, which makes the two spins' bands the same at every k-point. None of the orders that were searched is one.", "The remaining notes are on the crystal's structure and ground state.", "Another structure of this formula, one from Alexandria in space group P4/mmm, lies 25 meV per atom below the crystal.", "The magnetic order is undecided, since the lowest states are too close to rank with confidence."]}}